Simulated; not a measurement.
{"formula": "Cs2Cu2HfTe4", "space_group": "C222", "property": "effective masses", "method": {"name": "r²SCAN+rVV10 without spin–orbit coupling or phonons, as the bare bands' conductivity masses, averaged over each edge's carriers at 300 K", "program": "The DFT code and BoltzTraP2 26.3.1", "known_error": "In our tests against HSE06 with spin–orbit coupling, r²SCAN's mean masses were 8% off for the electrons of 12 semiconductors and 13% off for the holes of nine, which were mostly too light."}, "notes": ["A carrier's mass is the harmonic mean over directions.", "The distance to the next band is the least at one k-point, among the states within 0.1 eV of the edge.", "Spin–orbit coupling on its heavy atoms can change the masses markedly.", "Coordinates of k are in the reciprocal axes of the conventional cell.", "The remaining notes are on the crystal's structure and ground state.", "r²SCAN+rVV10 puts Cu's and Ag's filled d levels too high, so such a compound's gap is typically 0.6 to 1.1 eV too narrow, and can close."], "structure": {"cell": {"a": 6.213, "b": 15.337, "c": 6.21}, "sites": [["Cs", "4k", 0.25, 0.25, 0.2495], ["Cu", "2a", 0, 0, 0], ["Cu", "2c", 0.5, 0, 0.5], ["Hf", "2b", 0, 0.5, 0], ["Te", "8l", 0.2426, 0.0974, 0.7427]], "relaxed_in": "r²SCAN+rVV10", "starting_structure": "a calculated one, made by putting other elements into a structure from the Materials Project or the Crystallography Open Database and relaxing it with the learned potential PET-OMat"}, "values": {"electron_mass_mₑ": 0.54, "electron_masses_by_direction_mₑ": {"along a": 0.39, "along c": 0.49, "along b": 1.0}, "electron_density_of_states_mass_mₑ": 0.56, "effective_density_of_conduction_states_at_300_K_per_cm3": 1e+19, "conduction_bottom_at": "zone-boundary point k = (0, 1, 0)", "distance_to_the_next_conduction_band_eV": 0.5, "hole_mass_mₑ": 1.1, "hole_masses_by_direction_mₑ": {"along b": 0.62, "along c": 1.9, "along a": 1.9}, "hole_density_of_states_mass_mₑ": 1.2, "effective_density_of_valence_states_at_300_K_per_cm3": 3.1e+19, "valence_top_at": "zone-boundary point k = (0, 0, 0.5)", "distance_to_the_next_valence_band_eV": 0.31}, "ground_state": {"method": "r²SCAN+rVV10", "program": "dft", "energy_above_hull_meV_per_atom": 0, "magnetic_order": "none"}, "run_times": {"this_property": ["r²SCAN+rVV10 single point with band energies, 2 runs (9 atoms, 36 k-points): 25 s (bands at 42 k-points) and 27 s (bands at 45 k-points) on 4 vCPUs (Intel Xeon).", "r²SCAN+rVV10 single point with band energies, 4 runs (9 atoms, 36 k-points): from 22 s (bands at 251 k-points) to 77 s (bands at 320 k-points) on 16 vCPUs, summing to 2.9 min.", "BoltzTraP2, band interpolation and Boltzmann transport (9 atoms, 4 bands, 552 irreducible k-points): 20 s on 4 vCPUs (AMD EPYC).", "Together these used 51 vCPU-minutes."]}}